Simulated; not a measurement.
{"property": "migration barrier of a dopant or an impurity", "host": "WS2", "host_structure": "bulk 2H", "guest": "Sn", "defect": "interstitial Sn", "charge": 2, "unpaired_electrons": 0, "choice_of_charge": "A rough first look in r²SCAN tried the charges +4, +2 and 0, and set aside +4 and 0, for which it had no lowest form that held its carriers. This one was taken as the only one left. It needn't be the stable one at a given Fermi level.", "definition": "The highest point of the lowest path that was found on which the guest can travel without end in at least one direction, counted from the defect's lowest form (a form is a relaxed local minimum), at a fixed charge and spin. As for diffusion in equilibrium, the path needn't pass through that form, though a guest that starts there has to get out of it first. The guest may take a host atom's site while that atom stays beside it (within 3.3 Å for the lowest form, unless the path has a lower one, and about 4.7 Å on the way, or 0.3 Å more in the larger cell). It leaves out the energy to form the defect, and any trapping at others.", "method": "Plane-wave PAW DFT in our DFT code, on the host's measured lattice (Schutte et al., 1987, doi:10.1016/0022-4596(87)90057-0), with the supercell fixed and all atoms free, but for one far atom in each layer, whose two coordinates along the layer were fixed to keep the layers in register. Forms were relaxed from many starts and joined by climbing-image elastic bands, in r²SCAN at 420 eV, in 72 sites with one mean-value k-point. The search then went on from its low forms and hops in 192 sites with one mean-value k-point. In all it took 63 relaxations and 29 bands in r²SCAN. r²SCAN's barrier is from single points on the deciding structures, at 520 eV with 2×2×2 k-points. HSE06's adds to each of those the change from r²SCAN to HSE06 in the 72-site cell, where both relaxed the forms and the bands. HSE06 had no search of its own. The barrier has no spin polarisation. Single points at 420 eV, with the searches' k-points, then tested the lowest form and the highest saddle against r²SCAN's triplet and, if that lay under 2.5 eV above, against a start with opposite spins. Warnings about magnetism can come from those. A charged cell has a uniform background, and no correction, which would nearly cancel in a barrier. There is no zero-point, thermal, spin–orbit or added dispersion term.", "known_errors": "Against measured barriers of interstitials, r²SCAN missed 13 in covalent semiconductors, mostly silicon, by 0.11 eV on average (at worst 0.75 too low); 5 of H, Li and He in TiO₂, SnO₂ and In₂O₃ by 0.42 eV on average (at worst 1.15 too low); and 10 loosely measured ones, most in nitrides, by 0.43 eV on average (at worst 1.15 too low). HSE06 did about as well. None was of a halogen or in HfO₂, ZrO₂ or Al₂O₃, and a measured barrier can include trapping or be along a harder direction. The search can miss a lower form or path. A second one, with other random starts and twice the effort, moved 3 of 97 barriers by over 0.1 eV. VASP, on the same structures, came within 0.02 eV of 18 r²SCAN barriers of closed-shell defects in hosts with a gap, on average, and 0.11 at worst.", "doubts": ["Some of these results are doubtful; see the notes after them."], "migration_barrier_eV": {"r2SCAN": 1.4, "HSE06": 1.36}, "r2SCAN_barrier_is_for_travel": "within the (0 0 1) plane", "directions": {"about": "These are r²SCAN's as relaxed, and those by extent count from form A. Directions and planes are in the conventional cell, and stand for their equivalents, which together may span more dimensions than one path does. All but the lowest had a lighter search, and so are upper bounds.", "r2SCAN_barriers_by_extent_of_travel_eV": {"within the (0 0 1) plane": 1.4}}, "path": {"about": "Structures and energies here are r²SCAN's as relaxed, before the final single points, and energies count from form A. A letter stands for all of a form's copies by symmetry, and a hop may be taken either way. Up to five of the lowest forms are listed, with those on the path. Other atoms than those named may lie well off their sites.", "forms": {"A": {"r2SCAN_energy_eV": 0.0, "is": "Sn between the sites. Nearest to the guest are 6 S at 2.57 Å."}, "B": {"r2SCAN_energy_eV": 3.0, "is": "Sn between the sites. Nearest to the guest are 4 S at 2.29 to 2.59 Å and 1 W at 2.67 Å."}, "C": {"r2SCAN_energy_eV": 7.72, "is": "Sn 0.8 Å from a site of W, with a displaced W atom 2.4 Å from it. Nearest to the guest are 2 S at 2.32 to 2.33 Å, 1 W at 2.39 Å and 2 W at 2.62 to 2.72 Å."}}, "hops": [{"hop": 1, "between": ["A", "A"], "largest_moves": "Sn by 3.2 Å", "r2SCAN_energies_along_it_eV": [0.0, 0.21, 0.85, 1.4, 1.11, 0.43, 0.07, 0.0], "is_the_highest": true}], "a_sequence_of_hops_that_repeats": [1], "at_the_highest_saddle": "Nearest to the guest are 2 S at 2.40 Å and 4 S at 2.85 to 2.86 Å."}, "r2SCAN_as_relaxed_by_sites_in_the_supercell_eV": {"72": 1.71, "192": 1.4, "72, for the larger cell's form and saddle": 1.71}, "structures": {"about": "The cells are the host's measured ones. The atoms are those within 4.5 Å of the guest, in Å from it, as r²SCAN relaxed them. The saddle needn't lie beside the lowest form.", "space_group": "P6_3/mmc (194)", "conventional_cell_ang": [[3.153, 0.0, 0.0], [-1.577, 2.731, 0.0], [0.0, 0.0, 12.323]], "supercell_ang": [[12.612, 0.0, 0.0], [-6.306, 10.922, 0.0], [0.0, 0.0, 24.646]], "lowest_form": ["Sn 0.00 0.00 0.00", "S 0.00 1.89 1.74", "S 0.00 -1.89 -1.74", "S 1.64 -0.95 1.74", "S 1.64 0.95 -1.74", "S -1.64 -0.95 1.74", "S -1.64 0.95 -1.74", "W -1.59 0.92 3.26", "W 1.59 0.92 3.26", "W 1.59 -0.92 -3.26", "W 0.00 -1.84 3.26", "W 0.00 1.84 -3.26", "W -1.59 -0.92 -3.26", "S 3.15 1.82 1.65", "S -3.15 1.82 1.65", "S 3.15 -1.82 -1.65", "S -3.15 -1.82 -1.65", "S 0.00 -3.64 1.65", "S 0.00 3.63 -1.65"], "highest_saddle": ["Sn 0.00 0.00 0.00", "S 1.04 0.60 2.08", "S -1.06 -0.61 -2.07", "S 2.23 -0.51 -1.70", "S 0.68 2.19 -1.70", "S -0.69 -2.19 1.70", "S -2.24 0.50 1.70", "W 0.68 0.39 -3.35", "W -0.69 -0.40 3.35", "S -0.67 3.20 1.73", "S 2.43 -2.18 1.73", "S 0.66 -3.20 -1.72", "S -2.45 2.18 -1.72", "W 0.88 2.42 3.43", "W 2.54 -0.45 3.43", "W -0.89 -2.43 -3.42", "W -2.55 0.44 -3.42", "S 2.43 3.22 1.75", "S 4.01 0.49 1.75", "S -2.44 -3.23 -1.74", "S -4.02 -0.50 -1.74"]}, "notes_on_the_results": {"doubts": ["r²SCAN's barrier changed by -0.31 eV from the smaller supercell to the larger, so it may not be converged in the cell's size. The larger has twice as many layers but is only 15% wider, so the guest is hardly more dilute along them."]}, "warnings_in_any_run_including_those_set_aside": {"cutoff_below_recommended": "The cutoff of 420 eV is below the recommended 500 eV.", "changed_orbitals": "An atom's p, d or f electrons moved to other orbitals or atoms between two SCF runs.", "neb_end_point": "The last end point has a residual force of 0.0765 eV/Å, so the barrier from this end point is underestimated.", "lost_moment": "An atom or the cell lost its initial magnetic moment."}, "run_times": ["a first look at one charge, with several r²SCAN relaxations side by side, in our DFT code (73 atoms): 305 s on 16 vCPUs (AMD EPYC).", "a stretch of the search, which is many r²SCAN relaxations and elastic bands, in our DFT code, 2 runs (73 to 193 atoms): 3,824 to 4,102 s each on 16 vCPUs (AMD EPYC).", "r²SCAN single point, in our DFT code, 2 runs (73 atoms): 17 to 19 s each on 16 vCPUs (AMD EPYC).", "r²SCAN single point, at the higher cutoff and on the finer mesh, in our DFT code, 2 runs (193 atoms): 230 to 266 s each on 16 vCPUs (AMD EPYC).", "relaxations in r²SCAN and then in HSE06, in our DFT code (73 atoms): 73 s on 16 vCPUs (AMD EPYC).", "elastic bands in r²SCAN and then in HSE06, with their ends' relaxations, in our DFT code (73 atoms): 369 s on 16 vCPUs (AMD EPYC).", "HSE06 single point, in our DFT code (73 atoms): 71 s on 16 vCPUs (AMD EPYC).", "r²SCAN single points that test a closed shell against spin-polarised states, in our DFT code (193 atoms): 549 s on 16 vCPUs (AMD EPYC).", "r²SCAN and HSE06 single points that test a closed shell against spin-polarised states, in our DFT code, 2 runs (73 atoms): 358 to 362 s each on 16 vCPUs (AMD EPYC)."]}